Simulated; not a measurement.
{"formula": "YPt2B2C", "space_group": "I4/mmm", "property": "surface energy and work function", "of": {"face": "(1 0 1)", "terminations": ["Pt, with B at 0.40 Å beneath it as cut", "Y, with Pt at 0.89 Å beneath it as cut"]}, "method": {"name": "r²SCAN on a slab", "program": "dft", "known_error": "In our r²SCAN tests, work functions were 0.2 eV too low on average and up to 0.7 (37 faces of 16 crystals), and five elements' mean surface energies within 21% of measurement; compounds' are untested."}, "notes": ["The surface stress is rough: in our test on one face of a metal, it went from 0.8 to 1.9 N/m with the mesh and the thickness.", "The slab's two sides differ, so its energy and stress are their means, and any pair of numbers is in the order of the terminations.", "The slab is bare and stoichiometric. A learned potential (PET-OMat) chose its cut and starting positions, from which r²SCAN relaxed it, with its middle held. A reconstruction may have been missed, and no other thickness was tried.", "The values leave out spin–orbit coupling."], "values": {"mean_surface_energy_J_per_m2": 1.92, "work_function_eV": [4.99, 2.61], "mean_tensile_surface_stress_averaged_over_directions_N_per_m": 1.3, "outer_atoms_move_out_from_slab_middle_A": [{"Pt": -0.2}, {"Y": -0.39}]}, "structure": {"cell": {"a": 3.777, "c": 10.803}, "sites": [["Y", "2a", 0, 0, 0], ["Pt", "4d", 0, 0.5, 0.25], ["B", "4e", 0, 0, 0.3636], ["C", "2b", 0, 0, 0.5]], "relaxed_in": "r²SCAN", "starting_structure": "a calculated one from the Materials Cloud three-dimensional crystals database, as copied in the data set Massive Atomic Diversity", "slab": {"atoms": 24, "thickness_A": 14.3, "surface_cell": {"a": 3.78, "b": 6.03, "gamma": 108.3}}}, "ground_state": {"method": "r²SCAN", "program": "dft", "energy_above_hull_meV_per_atom": 62, "magnetic_order": "none"}, "notes_on_the_results": {"notes": ["The cut breaks 18.5 Y–B (3.05 Å), 18.5 Y–Pt (3.30 Å), 9.3 Pt–B (2.25 Å), 9.3 Pt–Pt (2.67 Å) and 9.3 Y–C (2.67 Å) bonds per nm², for the two new faces together.", "Another cut of this face gives 1.71 J/m²."]}, "run_times": {"this_property": ["The learned potential PET-OMat, first guess at the structure, which DFT may not use (6 atoms): 13 s on 4 vCPUs (AMD EPYC).", "The learned potential PET-OMat, screening and relaxations of candidate slabs, 3 runs (at most 112 atoms): from 43 s (1 face) to 4.4 min (13 faces) on 16 vCPUs, summing to 5.9 min.", "r²SCAN relaxation in a fixed cell, 4 runs (cell with vacuum): from 24 s (30 atoms, 42 k-points, 5 steps) to 70 s (48 atoms, 30 k-points, 7 steps) on 16 vCPUs (AMD EPYC), summing to 3.3 min.", "r²SCAN single point, 6 runs: from 18 s (12 atoms, 1,452 k-points) to 74 s (24 atoms, 135 k-points, cell with vacuum) on 16 vCPUs (AMD EPYC), summing to 4.3 min.", "r²SCAN single point, 2 runs (6 atoms): 66 s (2,565 k-points) and 75 s (2,772 k-points) on 4 vCPUs (AMD EPYC).", "Together these used 3.8 vCPU-hours.", "These runs were for 4 cuts of its faces together."]}}